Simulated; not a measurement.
{"formula": "BaTaN2", "space_group": "Cmce", "property": "relaxed structure and formation energy", "method": {"name": "r²SCAN", "program": "dft", "known_error": "On compounds other than oxides and halides in our tests, it missed measured formation enthalpies by 0.06 eV per atom and volumes by 1.6% on average. Its competing phases and elements may have used any of our builds. Put on one zero, their energies agreed within 0.13 meV per atom in nine of ten, but about one magnetic run in fifty ended in another state."}, "notes": ["A learned potential took the relaxation's first steps, and DFT finished it. No distortion of lower symmetry was looked for, except any that an order of spins or orbitals brings, so the crystal may be unstable against one.", "The values with spin–orbit coupling rest on a further run, with no atom moved. All the others leave it out.", "The hull is built from a list of measured and predicted phases of these elements, in the same method. Most of those were relaxed by a learned potential and then loosely by DFT, which in a few left the potential's cell as it was.", "In our tests the cohesive energies of 22 transition metals missed by 0.4 eV per atom on average, and a compound carries its elements' errors in proportion.", "A label such as N1 counts that element's sites, in the structure's order.", "The formation energy is relative to bcc Ba, bcc Ta and N₂ molecules.", "Our list of phases has no other structure of this formula, so none was compared."], "caution": "Some of these results are doubtful; see the notes after them.", "values": {"formation_energy_eV_per_atom": -1.248, "energy_above_hull_meV_per_atom": 82, "cohesive_energy_eV_per_atom": 6.14, "band_gap_eV": 0.14, "gap_is_direct": false, "least_direct_gap_eV": 0.26, "density_g_per_cm3": 7.65, "volume_Å3_per_atom": 18.8, "magnetic_order": "none", "formation_energy_with_spin_orbit_eV_per_atom": -1.246, "band_gap_with_spin_orbit_eV": 0.15, "least_direct_gap_with_spin_orbit_eV": 0.27, "dimensions_of_bonding": 3, "is_polar": false, "nearest_neighbours_Å": {"Ta–N": 1.95, "Ba–N": 2.71}, "neighbours": {"Ba": "8 N at 2.71 to 3.33 Å", "Ta": "4 N (2 at 1.95, 1 at 1.98 and 1 at 2.08 Å) and 3 Ta (1 at 2.88 and 2 at 3.37 Å) [TaN₄, with angles of 90, 100, 107 and 125°]", "N1": "2 Ta at 1.95 Å (120° apart) and 4 Ba (2 at 3.03 and 2 at 3.15 Å)", "N2": "2 Ta at 1.98 and 2.08 Å (90° apart) and 4 Ba (1 at 2.71, 2 at 3.13 and 1 at 3.33 Å)"}, "shortest_distances_of_other_pairs_Å": {"Ba–Ta": 3.47, "Ba–Ba": 3.86}, "lowest_mixture_of_other_formulas": [{"formula": "Ba2TaN3", "space_group": "C2/c", "share_of_atoms": 0.75, "formation_energy_eV_per_atom": -1.321, "structure_is_from": "the Materials Project"}, {"formula": "TaN", "space_group": "P-62m", "share_of_atoms": 0.25, "formation_energy_eV_per_atom": -1.359, "structure_is_from": "the Materials Project"}], "energy_above_that_mixture_meV_per_atom": 82}, "structure": {"cell": {"a": 5.975, "b": 12.8, "c": 7.865}, "sites": [["Ba", "8f", 0, 0.1689, 0.0823], ["Ta", "8f", 0, 0.0636, 0.6512], ["N", "8e", 0.25, 0.3598, 0.25], ["N", "8f", 0, 0.0952, 0.405]], "relaxed_in": "r²SCAN", "before_relaxation": {"source": "a calculated one from the Open Quantum Materials Database", "space_group": "Cmce", "cell": {"a": 5.947, "b": 12.73, "c": 7.9}, "sites": [["Ba", "8f", 0, 0.1683, 0.0813], ["Ta", "8f", 0, 0.0638, 0.6512], ["N", "8e", 0.25, 0.357, 0.25], ["N", "8f", 0, 0.0965, 0.4055]]}}, "notes_on_the_results": {"notes": ["With a gap as narrow as this crystal's, r²SCAN can put the wrong valley lowest, as it does in Ge.", "Through its 8 N, Ba shares faces with 6 Ba and 1 Ta, edges with 3 Ta, and corners with 4 Ba and 7 Ta. Through its 4 N, Ta shares a face with 1 Ba, edges with 3 Ba and 1 Ta, and corners with 7 Ba and 2 Ta (Ta–N–Ta 120°).", "No moments survive from a start with parallel spins.", "The band gap is indirect, from a point near k = (0, 0, 0.33) to the zone-boundary point k = (0, 1, 0). The least direct gap lies at Γ. Here k is in the reciprocal axes of the conventional cell.", "Spin–orbit coupling changes the gap by at most a third, and on average narrows the direct gaps by under a third of the least one, so the bands are taken not to be inverted by it.", "In r²SCAN, a gap as narrow as this crystal's is often half the real one, or less."]}, "run_times": {"relaxation_and_ground_state": ["The learned potential PET-MAD, first guess at the structure, which DFT may not use (16 atoms): 10 s on 4 vCPUs (AMD EPYC).", "r²SCAN single point, 6 runs (16 atoms): from 10 s (48 k-points, light settings) to 23 s (45 k-points, spin-polarised) on 4 vCPUs, summing to 97 s.", "r²SCAN relaxation (16 atoms, 160 k-points, 7 steps): 36 s on 16 vCPUs (Intel Xeon).", "r²SCAN single point with band energies, 2 runs (16 atoms, 80 k-points): 10 s (bands at 31 k-points) and 11 s (bands at 107 k-points) on 16 vCPUs (AMD EPYC).", "r²SCAN+SOC single point with band energies, 2 runs (16 atoms, 48 k-points): 12 s (bands at 12 k-points) and 20 s (with a search for the band edges over many further k-points) on 16 vCPUs (AMD EPYC).", "Together these used 31 vCPU-minutes."]}}